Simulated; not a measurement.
{"formula": "AuNb(PO4)2", "space_group": "C2/m", "property": "Mössbauer parameters", "of": {"nucleus": "197Au"}, "method": {"name": "r²SCAN", "program": "dft", "known_error": "Those of linear gold(I) were 11 to 38% too small, and those of square-planar gold(III) up to 1.9 mm/s off, most of all where the measured one is near zero."}, "notes": ["Spin–orbit coupling is left out, which can move the gradients at and beside Au. In our tests it moved some heavy elements' by next to nothing, and Bi's in Bi₂Se₃ by over half.", "The remaining notes are on the crystal's structure and ground state.", "In our tests on compounds of Rh, Ir, Pd, Pt or Au with oxygen or a halogen, the gap in r²SCAN was typically 30 to 50% narrower than HSE06's, which may itself be too wide.", "With spin–orbit coupling a gap in r²SCAN is usually too narrow, so it needn't be nearer the real one than the gap without."], "structure": {"cell": {"a": 8.915, "b": 5.263, "c": 8.488, "beta": 103.99}, "sites": [["Au", "2a", 0, 0, 0], ["Nb", "2c", 0, 0, 0.5], ["P", "4i", 0.2963, 0, 0.2965], ["O", "4i", 0.1764, 0, 0.4017], ["O", "4i", 0.2245, 0, 0.118], ["O", "8j", 0.0998, 0.2649, 0.6534]], "relaxed_in": "r²SCAN", "starting_structure": "a calculated one from the Alexandria database"}, "values": {"sites": {"Au": {"isomer_shift_mm_per_s": null, "quadrupole_splitting_mm_per_s": -3.34, "Vzz_1e21_V_per_m2": -31.4, "asymmetry": 0.16, "Vzz_axis": "towards a neighbouring O"}}}, "ground_state": {"method": "r²SCAN", "program": "dft", "energy_above_hull_meV_per_atom": 30, "magnetic_order": "none"}, "notes_on_the_results": {"notes": ["The parameters are for atoms at rest. Velocities are for the γ ray of 77.3 keV. The splitting has the sign of eQVzz, for the ground level's tabulated quadrupole moment Q of +547 mb (Stone, IAEA, INDC(NDS)-0833, 2021).", "At Au the isomer shift comes out as −0.43 mm/s.", "By Löwdin's projections in the DFT code, Au's d orbitals hold 9.59 electrons, and dxy + dx²−y² − (dxz + dyz)/2 − dz² is +0.39, with z along the axis of Vzz. These counts move charge from anions to cations, so they compare only between sites with like neighbours, and to about 0.03 electron. A positive imbalance makes Vzz more positive, but uneven p orbitals, which aren't counted, often outweigh it.", "The isomer shift is against a source in Pt, from the density at the nucleus by a straight line that is fitted to the measured shifts of 12 sites. It misses those by nearly a fifth of their range, so the shift isn't given as a value."]}, "run_times": {"this_property": ["r²SCAN single point with electric field gradients (12 atoms, 196 k-points): 27 s on 4 vCPUs (Intel Xeon).", "r²SCAN single point (12 atoms, 196 k-points): 19 s on 4 vCPUs (AMD EPYC).", "Together these used 3.1 vCPU-minutes."]}}